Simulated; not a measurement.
{"formula": "Zr2Ir3In2", "space_group": "R-3m", "property": "Mössbauer parameters", "of": {"nucleus": "193Ir"}, "method": {"name": "r²SCAN", "program": "dft", "known_error": "These runs use's own PAW data, which differ from the ground state's."}, "notes": ["Spin–orbit coupling is left out, which can move the gradients at and beside Ir and In. In our tests it moved some heavy elements' by next to nothing, and Bi's in Bi₂Se₃ by over half."], "caution": "Some of these results are doubtful; see the notes after them.", "values": {"sites": {"Ir1": {"isomer_shift_mm_per_s": 0.0, "quadrupole_splitting_mm_per_s": 0.33, "Vzz_1e21_V_per_m2": 2.12, "asymmetry": 0, "Vzz_axis": "along c (towards a neighbouring In)"}, "Ir2": {"isomer_shift_mm_per_s": 0.69, "quadrupole_splitting_mm_per_s": 1.45, "Vzz_1e21_V_per_m2": 9.43, "asymmetry": 0, "Vzz_axis": "along c (along its bonds to In and Zr)"}}, "mean_isomer_shift_mm_per_s": 0.46}, "structure": {"cell": {"a": 4.611, "c": 21.779}, "sites": [["Zr", "6c", 0, 0, 0.3823], ["Ir", "3a", 0, 0, 0], ["Ir", "6c", 0, 0, 0.2571], ["In", "6c", 0, 0, 0.1299]], "relaxed_in": "r²SCAN", "starting_structure": "a calculated one from the Alexandria database"}, "ground_state": {"method": "r²SCAN", "program": "dft", "energy_above_hull_meV_per_atom": 0, "magnetic_order": "none"}, "notes_on_the_results": {"notes": ["The parameters are for atoms at rest. Velocities are for the γ ray of 73 keV. The splitting has the sign of eQVzz, for the ground level's tabulated quadrupole moment Q of +751 mb (Stone, IAEA, INDC(NDS)-0833, 2021). A site's number counts its element's sites in the structure's order.", "At Ir1, a coarser mesh of k-points changes the quadrupole splitting by 0.03 mm/s.", "By Löwdin's projections in the DFT code, Ir1's d orbitals hold 8.04 electrons, and dxy + dx²−y² − (dxz + dyz)/2 − dz² is −0.03, with z along the axis of Vzz; Ir2's d orbitals hold 8.10 electrons, and dxy + dx²−y² − (dxz + dyz)/2 − dz² is +0.07, with z along the axis of Vzz. These counts move charge from anions to cations, so they compare only between sites with like neighbours, and to about 0.03 electron. A positive imbalance makes Vzz more positive, but uneven p orbitals, which aren't counted, often outweigh it.", "The isomer shift is against Ir metal, from the density at the nucleus by a straight line that is fitted to the measured shifts of 7 sites. So few sites make the known error itself unsure, and five of them are complex ions, which we calculated in salts of our own choice."]}, "run_times": {"this_property": ["r²SCAN single point with electric field gradients (7 atoms, 2,916 k-points): 83 s on 4 vCPUs (Intel Xeon).", "r²SCAN single point with electric field gradients on a coarser k-mesh as a check (7 atoms, 1,372 k-points): 17 s on 4 vCPUs (Intel Xeon).", "r²SCAN single point (7 atoms, 864 k-points): 22 s on 4 vCPUs (AMD EPYC).", "Together these used 8.1 vCPU-minutes."]}}